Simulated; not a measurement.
{"material": "amorphous Ge₀.₉La₀.₁O₁.₄₂N₀.₃₅ on Si₃Ge", "family": "amorphous insulators on silicon, germanium and other cubic channels", "design": {"channel": "Si3Ge", "host": "Ge", "guest": "La", "share": 0.1, "nitrogen": 0.2}, "what": "one periodic stack of amorphous Ge₀.₉La₀.₁O₁.₄₂N₀.₃₅ and Si₃Ge(001), with two interfaces", "formula": "La5Ge66N19O79Si64", "method": "A stack is periodic, with two abrupt interfaces on Si₃Ge(001), and has no native oxide, interlayer, hydrogen or fixed charge. The insulator has just enough extra anions to take the electrons of the faces' cut bonds. The channel is an unstrained, ordered cell of eight atoms, and not a random alloy. The insulator was melted and quenched between the faces by the learned potential PET-MAD, with every mass set to 25 u, under restraints that keep the channel whole, its back bonds free of anions, the anions apart and the film unpolarised. Then r²SCAN relaxed it for up to about eight steps at one k-point, with the channel's inner planes held, and lined up the two sides by the potentials at their atoms. The insulator's edges are medians over 6 cells of the glass alone, which PET-MAD quenched and r²SCAN relaxed. They are from PBE0 with 1/ε∞ of exact exchange, in one snapshot of PET-MAD's zero-point and 300 K vibrations. The channel's edges are HSE06's at r²SCAN's lattice, with the valence edge raised as spin–orbit coupling raises r²SCAN's. The code is our DFT code, but for the channel's lattice and spin–orbit shift and the glass's ε∞, which are VASP's.", "check_against_measurements": {"summary": "This method failed its check, against internal photoemission from one group on 12 channels and photoemission from seven groups on silicon. Between channels, a change in the insulator's conduction edge over the channel's valence edge was 0.68 eV off (root mean square), where 0.5 was allowed and predicting no change gives 0.70. A change of insulator was 0.69 eV off for electrons, against 0.64, and 0.87 for holes, against 0.92. Without silica, both were about twice as far off as predicting no change. Against internal photoemission, the conduction edges of insulators other than silica lay 0.5 eV too low on silicon, on average, and 0.5 eV too high on germanium. Barriers for holes were 0.7 eV too high on average, and Al₂O₃'s and HfO₂'s on silicon 0.9 to 2.3 eV too high. Nine of the alloy channels weren't compared, SiGe among them. The channel's gap, which the barrier for electrons subtracts, is unchecked, as are the density, the permittivity and the bonds.", "properties": {}}, "caveats": ["The potential feels no long-range field, and it sets where the ions near the interface end up, and so the interface's dipole. Melting eight pairs again in r²SCAN moved their mean barriers by up to 0.7 eV, and the standard errors leave that out.", "A stack has a gap if r²SCAN gives it over 0.3 eV at its one k-point. The others are averaged in, and the mean is unsound if they are the majority.", "By our own rule, a cell is partly crystallised if its cations' strongest Bragg peak is over half a perfect crystal's. Glassy ones have 0.15 to 0.4 of it, and some lie between.", "The hybrid's gaps of these glasses can miss those of real films by about 2 eV either way. Silica's is 9.9 eV against a measured 8.9 (Afanas'ev and Stesmans, 2000)."], "this_stack": {"electron_barrier_ev": null, "hole_barrier_ev": null, "r2scan_gap_at_one_k_point_ev": 0.272}, "mean_of_all_stacks": {"electron_barrier_ev": null, "hole_barrier_ev": null, "percent_with_a_gap": 10.0}, "partly_crystallised": false, "strongest_bragg_peak_of_the_cations": 0.157, "mean_atom_of_the_channel_faces": {"bonds_to_insulator_anions": 2.062, "bonds_to_insulator_cations": 0.0, "bonds_along_the_face": 0.0, "share_with_under_four_bonds": 0.0}, "largest_force_left_ev_angstrom": 0.519, "quench_ps": 14.7, "structure_from_learned_potential": {"lattice_angstrom": [[10.99, 0.0, 0.0], [0.0, 10.99, 0.0], [0.0, 0.0, 33.454]], "sites_fractional": [["Si", 0.9755, 0.9619, 0.4071], ["Si", 0.2654, 0.2787, 0.4107], ["Si", 0.0111, 0.5398, 0.413], ["Si", 0.229, 0.7362, 0.4094], ["Si", 0.5263, 0.0267, 0.4099], ["Si", 0.7409, 0.224, 0.4167], ["Si", 0.4774, 0.4797, 0.416], ["Si", 0.7588, 0.7796, 0.4076], ["Ge", 0.1143, 0.3823, 0.3727], ["Si", 0.3768, 0.1328, 0.3719], ["Ge", 0.1212, 0.8671, 0.3653], ["Si", 0.3819, 0.6288, 0.3733], ["Ge", 0.6291, 0.3729, 0.376], ["Si", 0.8797, 0.1238, 0.3718], ["Ge", 0.6225, 0.8856, 0.3662], ["Si", 0.8712, 0.6344, 0.3686], ["Si", 0.9997, 0.2504, 0.33], ["Ge", 0.2535, 0.0038, 0.3295], ["Si", 0.9957, 0.7455, 0.3256], ["Ge", 0.2515, 0.5034, 0.3303], ["Si", 0.5025, 0.253, 0.3301], ["Ge", 0.756, 0.0067, 0.3271], ["Si", 0.4994, 0.7502, 0.3291], ["Ge", 0.7496, 0.499, 0.3303], ["Si", 0.1236, 0.1264, 0.2875], ["Si", 0.3764, 0.3736, 0.2875], ["Si", 0.1236, 0.6264, 0.2875], ["Si", 0.3764, 0.8736, 0.2875], ["Si", 0.6236, 0.1264, 0.2875], ["Si", 0.8764, 0.3736, 0.2875], ["Si", 0.6236, 0.6264, 0.2875], ["Si", 0.8764, 0.8736, 0.2875], ["Si", 0.9986, 0.0014, 0.2473], ["Si", 0.2514, 0.2486, 0.2473], ["Si", 0.9986, 0.5014, 0.2473], ["Si", 0.2514, 0.7486, 0.2473], ["Si", 0.4986, 0.0014, 0.2473], ["Si", 0.7514, 0.2486, 0.2473], ["Si", 0.4986, 0.5014, 0.2473], ["Si", 0.7514, 0.7486, 0.2473], ["Ge", 0.1236, 0.3736, 0.2062], ["Si", 0.3764, 0.1264, 0.2062], ["Ge", 0.1236, 0.8736, 0.2062], ["Si", 0.3764, 0.6264, 0.2062], ["Ge", 0.6236, 0.3736, 0.2062], ["Si", 0.8764, 0.1264, 0.2062], ["Ge", 0.6236, 0.8736, 0.2062], ["Si", 0.8764, 0.6264, 0.2062], ["Si", 0.9986, 0.2486, 0.1643], ["Ge", 0.2514, 0.0014, 0.1643], ["Si", 0.9986, 0.7486, 0.1643], ["Ge", 0.2514, 0.5014, 0.1643], ["Si", 0.4986, 0.2486, 0.1643], ["Ge", 0.7514, 0.0014, 0.1643], ["Si", 0.4986, 0.7486, 0.1643], ["Ge", 0.7514, 0.5014, 0.1643], ["Si", 0.1236, 0.1264, 0.1232], ["Si", 0.3764, 0.3736, 0.1232], ["Si", 0.1236, 0.6264, 0.1232], ["Si", 0.3764, 0.8736, 0.1232], ["Si", 0.6236, 0.1264, 0.1232], ["Si", 0.8764, 0.3736, 0.1232], ["Si", 0.6236, 0.6264, 0.1232], ["Si", 0.8764, 0.8736, 0.1232], ["Si", 0.0064, 0.9966, 0.0817], ["Si", 0.2502, 0.2468, 0.0837], ["Si", 0.0009, 0.4975, 0.082], ["Si", 0.2489, 0.7497, 0.0809], ["Si", 0.4975, 0.0007, 0.0822], ["Si", 0.7536, 0.2488, 0.082], ["Si", 0.5007, 0.5037, 0.0829], ["Si", 0.7483, 0.7508, 0.0833], ["Ge", 0.1194, 0.3603, 0.041], ["Si", 0.3784, 0.13, 0.0426], ["Ge", 0.1296, 0.8731, 0.0354], ["Si", 0.3599, 0.6088, 0.0415], ["Ge", 0.6196, 0.3724, 0.0426], ["Si", 0.8844, 0.1258, 0.0422], ["Ge", 0.6218, 0.8752, 0.0404], ["Si", 0.8746, 0.6266, 0.0444], ["Si", 0.024, 0.2181, 0.998], ["Ge", 0.2532, 0.0269, 0.9924], ["Si", 0.9722, 0.7606, 0.0017], ["Ge", 0.2799, 0.4448, 0.0012], ["Si", 0.4863, 0.2614, 0.001], ["Ge", 0.7766, 0.9873, 0.9999], ["Si", 0.5417, 0.7531, 0.9883], ["Ge", 0.7277, 0.5227, 0.0022], ["O", 0.3806, 0.218, 0.8819], ["O", 0.9297, 0.5221, 0.8174], ["O", 0.677, 0.2756, 0.9037], ["O", 0.2302, 0.6037, 0.5715], ["O", 0.8316, 0.3349, 0.5487], ["O", 0.7236, 0.8426, 0.5198], ["Ge", 0.4597, 0.2871, 0.5719], ["Ge", 0.5124, 0.8791, 0.7369], ["Ge", 0.9983, 0.265, 0.9059], ["O", 0.7216, 0.5321, 0.8765], ["N", 0.423, 0.4224, 0.6054], ["N", 0.365, 0.7047, 0.6242], ["O", 0.0591, 0.7812, 0.4991], ["Ge", 0.7811, 0.4824, 0.5581], ["O", 0.4024, 0.6871, 0.9959], ["N", 0.2837, 0.7282, 0.8248], ["O", 0.8963, 0.5996, 0.5589], ["Ge", 0.6864, 0.6334, 0.6362], ["O", 0.5777, 0.1717, 0.9753], ["Ge", 0.7605, 0.975, 0.5449], ["O", 0.1231, 0.627, 0.8816], ["N", 0.0933, 0.7491, 0.7582], ["Ge", 0.3958, 0.0659, 0.8995], ["N", 0.1235, 0.9392, 0.6819], ["O", 0.1221, 0.1202, 0.9821], ["Ge", 0.7717, 0.8733, 0.6247], ["N", 0.4023, 0.898, 0.6947], ["O", 0.53, 0.7816, 0.8455], ["La", 0.8743, 0.7023, 0.4888], ["O", 0.9444, 0.5071, 0.7356], ["La", 0.5289, 0.5317, 0.7376], ["O", 0.5876, 0.5505, 0.6683], ["O", 0.4557, 0.9288, 0.7828], ["O", 0.1437, 0.3018, 0.8915], ["O", 0.3664, 0.3456, 0.7201], ["O", 0.7996, 0.9247, 0.8729], ["Ge", 0.0718, 0.6024, 0.7328], ["O", 0.2959, 0.4528, 0.8446], ["Ge", 0.5379, 0.4976, 0.5126], ["O", 0.5556, 0.0482, 0.9012], ["O", 0.5069, 0.9675, 0.5329], ["N", 0.8272, 0.7182, 0.6299], ["Ge", 0.1454, 0.8037, 0.806], ["O", 0.1324, 0.627, 0.4191], ["Ge", 0.8582, 0.8637, 0.828], ["N", 0.6943, 0.498, 0.6048], ["Ge", 0.2269, 0.1668, 0.6092], ["N", 0.0026, 0.1798, 0.5134], ["O", 0.3702, 0.3784, 0.4217], ["O", 0.8542, 0.1205, 0.7228], ["Ge", 0.3881, 0.576, 0.5842], ["O", 0.4777, 0.9483, 0.4459], ["O", 0.2656, 0.807, 0.4515], ["N", 0.3537, 0.1571, 0.5736], ["O", 0.2081, 0.2418, 0.4542], ["O", 0.0076, 0.5177, 0.6255], ["Ge", 0.1151, 0.1317, 0.4755], ["N", 0.1075, 0.0538, 0.5988], ["O", 0.9425, 0.5248, 0.4544], ["Ge", 0.3988, 0.9911, 0.5678], ["Ge", 0.052, 0.3676, 0.6317], ["O", 0.8695, 0.8583, 0.9872], ["Ge", 0.2319, 0.7522, 0.592], ["O", 0.9033, 0.6891, 0.8952], ["O", 0.0147, 0.8414, 0.834], ["O", 0.5814, 0.3141, 0.6766], ["Ge", 0.2059, 0.3675, 0.7179], ["O", 0.3847, 0.6276, 0.9019], ["O", 0.2209, 0.9426, 0.7979], ["Ge", 0.1925, 0.0928, 0.7843], ["Ge", 0.0407, 0.8291, 0.7131], ["O", 0.8015, 0.965, 0.7924], ["Ge", 0.2724, 0.6049, 0.8633], ["Ge", 0.6511, 0.1396, 0.9304], ["Ge", 0.8454, 0.2286, 0.5083], ["O", 0.2872, 0.8712, 0.5617], ["O", 0.9042, 0.3798, 0.8866], ["N", 0.8767, 0.8609, 0.4262], ["Ge", 0.051, 0.0475, 0.5464], ["O", 0.7014, 0.4868, 0.7672], ["O", 0.046, 0.6855, 0.6878], ["Ge", 0.4638, 0.2172, 0.7031], ["O", 0.2114, 0.7858, 0.9359], ["Ge", 0.9601, 0.2014, 0.7546], ["Ge", 0.273, 0.0079, 0.6932], ["Ge", 0.7626, 0.408, 0.9092], ["Ge", 0.3062, 0.6658, 0.9469], ["O", 0.6312, 0.1257, 0.424], ["Ge", 0.0518, 0.9342, 0.6314], ["O", 0.7819, 0.4583, 0.9572], ["O", 0.5004, 0.3432, 0.5241], ["N", 0.7072, 0.9923, 0.5964], ["O", 0.9554, 0.1231, 0.8869], ["O", 0.3498, 0.9656, 0.8621], ["Ge", 0.8555, 0.6031, 0.8548], ["N", 0.394, 0.3553, 0.9776], ["O", 0.9238, 0.9512, 0.5512], ["O", 0.5977, 0.2627, 0.6008], ["O", 0.7405, 0.1139, 0.5202], ["O", 0.6152, 0.7868, 0.6425], ["N", 0.1825, 0.0215, 0.512], ["La", 0.6425, 0.7623, 0.8969], ["O", 0.6871, 0.7217, 0.4456], ["O", 0.2835, 0.1368, 0.6593], ["Ge", 0.5715, 0.4085, 0.6317], ["O", 0.094, 0.2775, 0.7403], ["O", 0.7011, 0.5222, 0.5144], ["La", 0.5243, 0.8031, 0.4909], ["N", 0.7765, 0.0409, 0.946], ["O", 0.017, 0.8966, 0.9185], ["O", 0.2681, 0.0963, 0.7375], ["N", 0.4749, 0.619, 0.541], ["O", 0.2057, 0.5163, 0.7379], ["O", 0.8844, 0.8604, 0.7195], ["O", 0.2238, 0.5398, 0.9616], ["O", 0.011, 0.6776, 0.964], ["O", 0.1627, 0.3769, 0.6689], ["Ge", 0.8952, 0.9929, 0.9105], ["O", 0.9677, 0.2766, 0.9572], ["La", 0.7605, 0.167, 0.6409], ["Ge", 0.2648, 0.2985, 0.8582], ["O", 0.0315, 0.0831, 0.7805], ["O", 0.6372, 0.643, 0.9785], ["Ge", 0.9648, 0.6552, 0.6053], ["O", 0.8962, 0.9631, 0.6453], ["O", 0.6473, 0.9669, 0.722], ["N", 0.0729, 0.7835, 0.6061], ["O", 0.8687, 0.2998, 0.7813], ["O", 0.1505, 0.303, 0.5959], ["O", 0.5461, 0.7254, 0.737], ["Ge", 0.4024, 0.855, 0.8278], ["Ge", 0.1481, 0.89, 0.4781], ["N", 0.0798, 0.0059, 0.4422], ["O", 0.9232, 0.28, 0.6395], ["O", 0.3237, 0.0362, 0.9444], ["O", 0.8032, 0.2692, 0.459], ["Ge", 0.8528, 0.4588, 0.7759], ["O", 0.7836, 0.7219, 0.8256], ["O", 0.4424, 0.9658, 0.6183], ["Ge", 0.0568, 0.7367, 0.917], ["Ge", 0.4515, 0.8307, 0.6453], ["Ge", 0.7968, 0.9755, 0.7406], ["O", 0.2379, 0.2185, 0.8124], ["O", 0.5114, 0.527, 0.4611], ["O", 0.5177, 0.8216, 0.9473]]}, "structure_after_r2scan": {"lattice_angstrom": [[10.99, 0.0, 0.0], [0.0, 10.99, 0.0], [0.0, 0.0, 33.454]], "sites_fractional": [["Si", 0.977, 0.9636, 0.4082], ["Si", 0.266, 0.2798, 0.4108], ["Si", 0.0088, 0.5416, 0.4144], ["Si", 0.2281, 0.736, 0.4103], ["Si", 0.5248, 0.0251, 0.412], ["Si", 0.7397, 0.2222, 0.4186], ["Si", 0.4763, 0.482, 0.4164], ["Si", 0.7569, 0.7793, 0.4096], ["Ge", 0.1135, 0.3832, 0.3726], ["Si", 0.3772, 0.132, 0.3721], ["Ge", 0.1233, 0.8687, 0.3655], ["Si", 0.3806, 0.6301, 0.3733], ["Ge", 0.6302, 0.3742, 0.3775], ["Si", 0.879, 0.1258, 0.3726], ["Ge", 0.6202, 0.8848, 0.3666], ["Si", 0.8723, 0.6332, 0.3681], ["Si", 0.999, 0.2506, 0.3301], ["Ge", 0.2546, 0.0046, 0.3292], ["Si", 0.9968, 0.7466, 0.3263], ["Ge", 0.2513, 0.5041, 0.3305], ["Si", 0.5036, 0.2533, 0.3309], ["Ge", 0.756, 0.0063, 0.328], ["Si", 0.4989, 0.7497, 0.3289], ["Ge", 0.7491, 0.4989, 0.3303], ["Si", 0.1236, 0.1264, 0.2875], ["Si", 0.3764, 0.3736, 0.2875], ["Si", 0.1236, 0.6264, 0.2875], ["Si", 0.3764, 0.8736, 0.2875], ["Si", 0.6236, 0.1264, 0.2875], ["Si", 0.8764, 0.3736, 0.2875], ["Si", 0.6236, 0.6264, 0.2875], ["Si", 0.8764, 0.8736, 0.2875], ["Si", 0.9986, 0.0014, 0.2473], ["Si", 0.2514, 0.2486, 0.2473], ["Si", 0.9986, 0.5014, 0.2473], ["Si", 0.2514, 0.7486, 0.2473], ["Si", 0.4986, 0.0014, 0.2473], ["Si", 0.7514, 0.2486, 0.2473], ["Si", 0.4986, 0.5014, 0.2473], ["Si", 0.7514, 0.7486, 0.2473], ["Ge", 0.1236, 0.3736, 0.2062], ["Si", 0.3764, 0.1264, 0.2062], ["Ge", 0.1236, 0.8736, 0.2062], ["Si", 0.3764, 0.6264, 0.2062], ["Ge", 0.6236, 0.3736, 0.2062], ["Si", 0.8764, 0.1264, 0.2062], ["Ge", 0.6236, 0.8736, 0.2062], ["Si", 0.8764, 0.6264, 0.2062], ["Si", 0.9986, 0.2486, 0.1643], ["Ge", 0.2514, 0.0014, 0.1643], ["Si", 0.9986, 0.7486, 0.1643], ["Ge", 0.2514, 0.5014, 0.1643], ["Si", 0.4986, 0.2486, 0.1643], ["Ge", 0.7514, 0.0014, 0.1643], ["Si", 0.4986, 0.7486, 0.1643], ["Ge", 0.7514, 0.5014, 0.1643], ["Si", 0.1236, 0.1264, 0.1232], ["Si", 0.3764, 0.3736, 0.1232], ["Si", 0.1236, 0.6264, 0.1232], ["Si", 0.3764, 0.8736, 0.1232], ["Si", 0.6236, 0.1264, 0.1232], ["Si", 0.8764, 0.3736, 0.1232], ["Si", 0.6236, 0.6264, 0.1232], ["Si", 0.8764, 0.8736, 0.1232], ["Si", 0.0071, 0.9953, 0.0817], ["Si", 0.2479, 0.2471, 0.0837], ["Si", 0.0015, 0.4957, 0.0825], ["Si", 0.25, 0.7484, 0.0811], ["Si", 0.4972, 0.9993, 0.0827], ["Si", 0.7538, 0.2485, 0.0827], ["Si", 0.5019, 0.5032, 0.083], ["Si", 0.7475, 0.7505, 0.0838], ["Ge", 0.1152, 0.359, 0.0402], ["Si", 0.3761, 0.1271, 0.0438], ["Ge", 0.1296, 0.8689, 0.0352], ["Si", 0.3586, 0.6058, 0.0419], ["Ge", 0.6201, 0.3698, 0.0431], ["Si", 0.8797, 0.1215, 0.0428], ["Ge", 0.6175, 0.871, 0.0406], ["Si", 0.8729, 0.6234, 0.0458], ["Si", 0.0197, 0.2118, 0.9993], ["Ge", 0.2508, 0.0242, 0.9944], ["Si", 0.9698, 0.7561, 0.0035], ["Ge", 0.2803, 0.4393, 0.0023], ["Si", 0.4848, 0.2575, 0.0029], ["Ge", 0.7727, 0.9817, 0.0012], ["Si", 0.5392, 0.7466, 0.9889], ["Ge", 0.7286, 0.5196, 0.0038], ["O", 0.3626, 0.1913, 0.8759], ["O", 0.921, 0.5122, 0.8196], ["O", 0.6676, 0.2727, 0.9078], ["O", 0.2095, 0.5964, 0.5646], ["O", 0.8336, 0.3415, 0.5521], ["O", 0.7187, 0.8522, 0.5165], ["Ge", 0.4424, 0.2887, 0.5717], ["Ge", 0.4915, 0.8596, 0.7375], ["Ge", 0.9888, 0.2512, 0.9067], ["O", 0.7141, 0.5226, 0.8796], ["N", 0.4051, 0.424, 0.6039], ["N", 0.3273, 0.6946, 0.6213], ["O", 0.0576, 0.7822, 0.4972], ["Ge", 0.7693, 0.4882, 0.5603], ["O", 0.3978, 0.6858, 0.9964], ["N", 0.2632, 0.7144, 0.8269], ["O", 0.867, 0.6187, 0.5607], ["Ge", 0.6658, 0.6429, 0.6341], ["O", 0.5764, 0.1639, 0.9789], ["Ge", 0.7602, 0.9656, 0.5497], ["O", 0.1123, 0.6105, 0.8858], ["N", 0.0956, 0.7501, 0.7567], ["Ge", 0.3888, 0.0497, 0.8998], ["N", 0.1183, 0.9329, 0.6803], ["O", 0.1204, 0.1159, 0.9838], ["Ge", 0.7422, 0.9036, 0.6464], ["N", 0.3904, 0.886, 0.6935], ["O", 0.5185, 0.747, 0.8395], ["La", 0.8714, 0.7041, 0.4918], ["O", 0.9199, 0.5235, 0.7369], ["La", 0.5287, 0.5097, 0.7352], ["O", 0.5717, 0.5516, 0.6668], ["O", 0.4198, 0.9038, 0.7824], ["O", 0.136, 0.2847, 0.8933], ["O", 0.3409, 0.3413, 0.7209], ["O", 0.7872, 0.9118, 0.8731], ["Ge", 0.0607, 0.5985, 0.7337], ["O", 0.2838, 0.4392, 0.8474], ["Ge", 0.5274, 0.4946, 0.5134], ["O", 0.549, 0.0481, 0.9023], ["O", 0.4846, 0.9575, 0.5364], ["N", 0.8037, 0.7283, 0.6369], ["Ge", 0.1321, 0.7977, 0.8066], ["O", 0.1293, 0.6289, 0.4191], ["Ge", 0.8436, 0.8511, 0.8273], ["N", 0.679, 0.4996, 0.6053], ["Ge", 0.219, 0.1704, 0.6129], ["N", 0.005, 0.1843, 0.5144], ["O", 0.3699, 0.3798, 0.4211], ["O", 0.8301, 0.1132, 0.7251], ["Ge", 0.3647, 0.5737, 0.582], ["O", 0.4728, 0.9499, 0.4478], ["O", 0.266, 0.8068, 0.4519], ["N", 0.3387, 0.1588, 0.5751], ["O", 0.2067, 0.2462, 0.4542], ["O", 0.9811, 0.5151, 0.6169], ["Ge", 0.1153, 0.1358, 0.4759], ["N", 0.1087, 0.0545, 0.598], ["O", 0.9396, 0.5274, 0.4554], ["Ge", 0.3625, 0.9862, 0.566], ["Ge", 0.0402, 0.3847, 0.639], ["O", 0.8688, 0.8552, 0.9895], ["Ge", 0.2012, 0.7416, 0.5874], ["O", 0.8933, 0.6758, 0.8978], ["O", 0.9967, 0.8119, 0.8344], ["O", 0.5451, 0.3262, 0.6779], ["Ge", 0.183, 0.3674, 0.7207], ["O", 0.3739, 0.622, 0.902], ["O", 0.1989, 0.9441, 0.812], ["Ge", 0.1805, 0.0782, 0.7849], ["Ge", 0.0347, 0.826, 0.7118], ["O", 0.7954, 0.9514, 0.7914], ["Ge", 0.2573, 0.5917, 0.8645], ["Ge", 0.6445, 0.1336, 0.9328], ["Ge", 0.8469, 0.2322, 0.5116], ["O", 0.2601, 0.8576, 0.5559], ["O", 0.8977, 0.3688, 0.8883], ["N", 0.8743, 0.8641, 0.4245], ["Ge", 0.0514, 0.0479, 0.5463], ["O", 0.6938, 0.4609, 0.7703], ["O", 0.0402, 0.6798, 0.6879], ["Ge", 0.441, 0.2148, 0.7008], ["O", 0.2, 0.779, 0.9375], ["Ge", 0.9517, 0.187, 0.7496], ["Ge", 0.2653, 0.9986, 0.6932], ["Ge", 0.7593, 0.4012, 0.912], ["Ge", 0.297, 0.6604, 0.9473], ["O", 0.6307, 0.1232, 0.4251], ["Ge", 0.0421, 0.9372, 0.6302], ["O", 0.7859, 0.4511, 0.9599], ["O", 0.4865, 0.34, 0.5234], ["N", 0.7025, 0.9818, 0.5981], ["O", 0.944, 0.1109, 0.8874], ["O", 0.3636, 0.9223, 0.8703], ["Ge", 0.847, 0.5938, 0.8564], ["N", 0.3936, 0.3508, 0.9783], ["O", 0.9264, 0.949, 0.548], ["O", 0.5795, 0.2686, 0.6013], ["O", 0.7505, 0.1254, 0.5341], ["O", 0.5691, 0.7732, 0.6319], ["N", 0.1857, 0.0257, 0.5119], ["La", 0.6211, 0.7447, 0.8935], ["O", 0.6872, 0.7196, 0.4469], ["O", 0.2731, 0.1398, 0.6637], ["Ge", 0.5525, 0.4136, 0.6317], ["O", 0.0811, 0.245, 0.7243], ["O", 0.691, 0.5109, 0.5147], ["La", 0.5185, 0.8016, 0.4936], ["N", 0.7699, 0.0332, 0.9473], ["O", 0.0063, 0.8864, 0.9188], ["O", 0.2664, 0.0688, 0.7409], ["N", 0.4631, 0.617, 0.5408], ["O", 0.1693, 0.4945, 0.753], ["O", 0.879, 0.8544, 0.72], ["O", 0.2197, 0.5334, 0.9633], ["O", 0.0035, 0.6698, 0.9663], ["O", 0.1313, 0.4432, 0.678], ["Ge", 0.8823, 0.9802, 0.9104], ["O", 0.9604, 0.2639, 0.9581], ["La", 0.7746, 0.1769, 0.6165], ["Ge", 0.2476, 0.2837, 0.8566], ["O", 0.0236, 0.0682, 0.7755], ["O", 0.6322, 0.6342, 0.9802], ["Ge", 0.9335, 0.6657, 0.6107], ["O", 0.8993, 0.9875, 0.6417], ["O", 0.6216, 0.9543, 0.7332], ["N", 0.0509, 0.7837, 0.606], ["O", 0.8938, 0.297, 0.7811], ["O", 0.1517, 0.3132, 0.6087], ["O", 0.5237, 0.7061, 0.7379], ["Ge", 0.3894, 0.829, 0.828], ["Ge", 0.1504, 0.8921, 0.4789], ["N", 0.0806, 0.0083, 0.4432], ["O", 0.9222, 0.2867, 0.6479], ["O", 0.3219, 0.032, 0.9465], ["O", 0.7992, 0.2623, 0.4617], ["Ge", 0.848, 0.4492, 0.7768], ["O", 0.7678, 0.7093, 0.8284], ["O", 0.38, 0.9537, 0.6183], ["Ge", 0.0447, 0.726, 0.9184], ["Ge", 0.4183, 0.8161, 0.6426], ["Ge", 0.7788, 0.9644, 0.7386], ["O", 0.2121, 0.2169, 0.8094], ["O", 0.5062, 0.5284, 0.4615], ["O", 0.5179, 0.8156, 0.9479]]}, "definitions": "The barrier for holes is the channel's valence edge less the insulator's, and that for electrons is the insulator's conduction edge less the channel's. By our own rule, the glass's valence edge passes over one filled level for every 20 anions, which in oxides usually puts it 0.2 to 0.7 eV under the highest, and with nitrogen can put it further. Its conduction edge passes over up to as many empty levels that are spread over fewer than ten atoms.", "notes_on_the_results": {"why_null": "Most of this design's stacks have no gap, so charge can cross their interfaces and pin the line-up. The mean barriers are left null, as are those of each stack with no gap."}, "run_times": ["r²SCAN and HSE06 on the channel's crystal in our DFT code (8 atoms): 120 s on 16 vCPUs (Intel Xeon).", "melt, quench and vibrations of the glass with PET-MAD, 6 runs (111 atoms): 2,369 to 2,764 s each on 4 vCPUs (AMD EPYC).", "r²SCAN relaxation of the glass in our DFT code, 6 runs (111 atoms): 261 to 869 s each on 16 vCPUs (AMD EPYC, Intel Xeon).", "levels of the glass in our DFT code, once with HSE06 and twice with dielectric-dependent PBE0, 6 runs (111 atoms): 520 to 758 s each on 16 vCPUs (AMD EPYC, Intel Xeon).", "melt and quench of the insulator on the channel with PET-MAD, 10 runs (233 atoms): 593 to 1,568 s each on 16 vCPUs (AMD EPYC, Intel Xeon).", "r²SCAN relaxation of the stack in our DFT code, 10 runs (233 atoms): 239 to 787 s each on 16 vCPUs (AMD EPYC, Intel Xeon)."]}